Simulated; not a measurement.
{"formula": "Ba2Au4In3Ge", "space_group": "P-4m2", "property": "relaxed structure and formation energy", "method": {"name": "r²SCAN", "program": "dft", "known_error": "On alloys and other crystals with few anions or none in our tests, it missed measured formation enthalpies by 0.05 eV per atom and volumes by 1.5% on average. Its competing phases and elements may have used any of our builds. Put on one zero, their energies agreed within 0.13 meV per atom in nine of ten, but about one magnetic run in fifty ended in another state."}, "notes": ["A learned potential took the relaxation's first steps, and DFT finished it. No distortion of lower symmetry was looked for, except any that an order of spins or orbitals brings, so the crystal may be unstable against one.", "The values with spin–orbit coupling rest on a further run, with no atom moved. All the others leave it out.", "The hull is built from a list of measured and predicted phases of these elements, in the same method. Most of those were relaxed by a learned potential and then loosely by DFT, which in a few left the potential's cell as it was.", "In our tests the cohesive energies of 22 transition metals missed by 0.4 eV per atom on average, and a compound carries its elements' errors in proportion.", "The states at the Fermi level are averaged over about 0.1 eV.", "A label such as Au1 counts that element's sites, in the structure's order.", "The formation energy is relative to bcc Ba, fcc Au, tetragonal In and diamond Ge.", "Our list of phases has no other structure of this formula, so none was compared."], "structure": {"cell": {"a": 4.87, "c": 10.801}, "sites": [["Ba", "2g", 0, 0.5, 0.2525], ["Au", "1a", 0, 0, 0], ["Au", "1b", 0.5, 0.5, 0], ["Au", "2g", 0, 0.5, 0.6204], ["In", "1c", 0.5, 0.5, 0.5], ["In", "2g", 0, 0.5, 0.8769], ["Ge", "1d", 0, 0, 0.5]], "relaxed_in": "r²SCAN", "before_relaxation": {"source": "a calculated one from the Alexandria database", "space_group": "P-4m2", "cell": {"a": 4.906, "c": 11.012}, "sites": [["Ba", "2g", 0, 0.5, 0.2514], ["Au", "1a", 0, 0, 0], ["Au", "1b", 0.5, 0.5, 0], ["Au", "2g", 0, 0.5, 0.6225], ["In", "1c", 0.5, 0.5, 0.5], ["In", "2g", 0, 0.5, 0.8768], ["Ge", "1d", 0, 0, 0.5]]}}, "values": {"formation_energy_eV_per_atom": -0.594, "energy_above_hull_meV_per_atom": 43, "cohesive_energy_eV_per_atom": 3.48, "band_gap_eV": 0.0, "states_at_fermi_level_per_eV_per_atom": 0.55, "unenhanced_sommerfeld_coefficient_mJ_per_K2_per_mol_of_atoms": 1.3, "density_g_per_cm3": 9.59, "volume_Å3_per_atom": 25.61, "magnetic_order": "none", "formation_energy_with_spin_orbit_eV_per_atom": -0.603, "band_gap_with_spin_orbit_eV": 0.0, "states_at_fermi_level_with_spin_orbit_per_eV_per_atom": 0.55, "dimensions_of_bonding": 3, "is_polar": false, "nearest_neighbours_Å": {"Au–Ge": 2.76, "Au–In": 2.76, "Ba–In": 3.62}, "neighbours": {"Ba": "6 In (2 at 3.62 and 4 at 3.72 Å), 2 Ge at 3.62 Å and 8 Au (4 at 3.66 and 4 at 3.71 Å)", "Au1 and Au2": "4 In at 2.77 Å, 4 Au at 3.44 Å and 4 Ba at 3.66 Å", "Au3": "3 In (2 at 2.76 and 1 at 2.77 Å), 2 Ge at 2.76 Å and 4 Ba at 3.71 Å", "In1": "4 Au at 2.76 Å, 4 Ge at 3.44 Å and 4 Ba at 3.62 Å", "In2": "5 Au at 2.77 Å and 4 Ba at 3.72 Å", "Ge": "4 Au at 2.76 Å, 4 In at 3.44 Å and 4 Ba at 3.62 Å"}, "lowest_mixture_of_other_formulas": [{"formula": "BaAu3In3", "space_group": "Pmmn", "share_of_atoms": 0.7, "formation_energy_eV_per_atom": -0.584, "structure_is_by_analogy": true}, {"formula": "Ba2AuGe3", "space_group": "Fmmm", "share_of_atoms": 0.2, "formation_energy_eV_per_atom": -0.731, "structure_is_from": "OQMD"}, {"formula": "BaAu2", "space_group": "P6/mmm", "share_of_atoms": 0.1, "formation_energy_eV_per_atom": -0.816, "structure_is_from": "the Materials Project"}], "energy_above_that_mixture_meV_per_atom": 43}, "notes_on_the_results": {"notes": ["No lower state came from starting with parallel spins."]}, "run_times": {"relaxation_and_ground_state": ["The learned potential PET-MAD, first guess at the structure, which DFT may not use (10 atoms): 10 s on 4 vCPUs (AMD EPYC).", "r²SCAN single point, 5 runs (10 atoms): from 13 s (128 k-points, light settings) to 30 s (384 k-points) on 4 vCPUs (AMD EPYC), summing to 1.8 min.", "r²SCAN relaxation (10 atoms, 144 k-points, 5 steps): 28 s on 4 vCPUs (AMD EPYC).", "r²SCAN single point with band energies (10 atoms, 192 k-points, bands at 101 k-points): 16 s on 16 vCPUs (AMD EPYC).", "r²SCAN single point with density of states (10 atoms, 72 k-points, 576-point k-mesh for the density of states): 27 s on 4 vCPUs (AMD EPYC).", "r²SCAN+SOC single point with density of states (10 atoms, 72 k-points, 576-point k-mesh for the density of states): 38 s on 16 vCPUs (AMD EPYC).", "Together these used 26 vCPU-minutes."]}}